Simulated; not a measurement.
{"material": "amorphous Zr₅₉Hf₄₁ oxide", "nominal_atomic_percent": {"Hf": 13.67, "O": 66.67, "Zr": 19.67}, "how_its_cells_were_made": "The learned potential PET-MAD-S 1.6 cooled 6 melts of about 102 atoms (starting temperature 4100 to 4400 K) at 90 to 290 K/ps, with its pressure corrected to DFT's, to 45% of their starting temperature, and then to 300 K in a few ps. VASP, in r²SCAN+rVV10 without spin, then relaxed each glass's atoms and volume at 0 K. Springs kept the hot anions from pairing. So fast a quench leaves more disorder than a real glass has, and the composition may really crystallise or unmix.", "cell": "Number 6 of 6. One cell's values scatter about the glass's.", "atoms_in_the_cell": {"Hf": 13, "O": 66, "Zr": 20}, "structure": {"method": "A learned potential's quench, last relaxed in r²SCAN+rVV10 by our DFT code.", "cubic_cell_side_angstrom": 10.567, "positions_angstrom": {"Hf": [[4.04, 3.43, 6.21], [0.18, 8.83, 8.37], [4.16, 5.06, 3.37], [9.27, 7.27, 0.97], [9.01, 5.77, 7.11], [10.47, 0.82, 3.78], [7.89, 3.06, 5.22], [7.97, 3.28, 9.07], [7.31, 8.49, 9.31], [4.84, 0.14, 0.98], [6.24, 5.67, 0.89], [2.32, 5.69, 0.22], [10.03, 4.27, 1.88]], "O": [[5.61, 9.39, 10.17], [1.3, 0.17, 7.47], [2.68, 4.47, 1.99], [9.52, 9.83, 7.1], [1.57, 8.48, 5.38], [9.64, 4.45, 5.7], [0.05, 7.06, 7.3], [4.72, 5.17, 5.29], [3.41, 6.88, 3.3], [3.44, 2.46, 8.01], [2.59, 3.86, 9.96], [5.92, 6.43, 2.79], [5.93, 2.6, 5.81], [0.52, 2.98, 3.42], [8.51, 9.45, 0.54], [6.51, 3.84, 10.54], [8.87, 3.09, 0.54], [8.28, 7.91, 2.69], [4.12, 1.41, 2.64], [9.45, 1.64, 5.24], [0.86, 2.0, 9.16], [3.03, 3.45, 4.3], [10.0, 5.92, 3.2], [5.65, 4.02, 2.36], [2.14, 8.47, 8.07], [0.4, 8.22, 2.08], [0.64, 10.03, 10.08], [0.83, 2.73, 6.68], [9.41, 9.7, 4.09], [5.68, 7.26, 8.8], [6.7, 1.01, 1.09], [6.96, 9.88, 7.85], [1.29, 0.59, 1.9], [7.04, 1.78, 3.66], [1.86, 5.9, 8.79], [6.43, 7.73, 5.03], [7.43, 5.06, 8.22], [3.97, 1.79, 0.02], [7.24, 7.25, 0.31], [5.99, 9.85, 2.8], [6.14, 2.2, 8.72], [9.87, 4.36, 8.5], [2.33, 4.63, 6.66], [9.05, 7.25, 5.21], [4.26, 9.59, 4.83], [9.23, 1.09, 2.14], [4.85, 4.57, 7.79], [0.28, 5.75, 0.71], [1.68, 0.61, 4.59], [8.27, 5.45, 1.5], [8.23, 2.52, 7.16], [3.68, 9.31, 2.09], [7.32, 5.18, 5.59], [4.05, 10.28, 7.84], [7.72, 7.47, 7.39], [8.4, 3.87, 3.34], [3.21, 10.06, 10.28], [4.43, 5.45, 0.08], [9.42, 7.8, 9.53], [0.77, 2.9, 1.0], [1.27, 6.05, 4.96], [9.03, 1.36, 9.19], [4.05, 7.33, 6.97], [6.69, 0.03, 5.54], [2.76, 7.64, 0.06], [3.99, 1.29, 5.83]], "Zr": [[7.97, 9.99, 2.31], [0.16, 7.63, 4.11], [7.9, 6.14, 3.79], [10.25, 1.3, 0.28], [1.3, 3.92, 8.38], [0.93, 4.06, 5.12], [5.78, 0.84, 7.31], [1.91, 9.25, 1.16], [7.2, 2.77, 1.87], [2.58, 0.9, 9.0], [2.63, 10.12, 5.97], [4.02, 8.41, 9.01], [5.27, 0.88, 4.26], [2.1, 6.76, 6.79], [5.84, 6.18, 6.94], [7.86, 8.99, 5.98], [10.0, 1.35, 7.34], [2.35, 2.47, 2.36], [4.87, 8.2, 3.56], [4.61, 3.53, 9.57]]}}, "density": {"method": "The volume that VASP's r²SCAN+rVV10 gave after the learned potential's quench.", "known_error": "It was 4% from the measured density (root mean square) in 45 oxide glasses and dense films.", "g_per_cm3": 7.32}, "thermal_conductivity": {"method": "Calculated by the harmonic theory of Allen and Feldman, in r²SCAN+rVV10 without spin, by our plane-wave PAW DFT code. That relaxed the cell's atoms again at its volume, to 0.003 eV/Å, and found its force constants by perturbation theory, at 500 eV and Γ. They were interpolated to 4×4×4 wavevectors, with the long-ranged forces of the Born charges. A mode's diffusivity sums its couplings to the others by the heat flux, and we gave that sum's delta function a Gaussian's standard deviation of 1.1 meV, which is four spacings of the lower half of the modes. The modes have Bose–Einstein statistics, and the structure is frozen at every temperature. Anharmonicity, the long free paths of sound waves, any electrons' heat and a film's interfaces are left out.", "known_error": "It usually reads low, and it failed its check on films. For about 55 bulk oxide glasses at room temperature, it gave a median 0.8 of the measured value, and 0.65 to 1.1 for eight in ten. About a quarter of those were measured as diffusivities, which we multiplied by our own heat capacities. For 19 oxide and nitride films the median was 0.8 too, but that range was 0.5 to 1.6, and it predicted the changes between one laboratory's films no better than assuming none. In–Zn and In–Ga–Zn oxides read 0.45 to 0.75, and no oxide of Hf or Zr could be checked. Other temperatures are nearly unchecked, and the cold values can be much lower still, as Si₃N₄'s was at 100 K.", "at_300_k_w_per_m_k": 1.01, "along_x_y_and_z_at_300_k_w_per_m_k": [1.02, 1.04, 0.973], "by_temperature_w_per_m_k": {"100 K": 0.475, "150 K": 0.681, "200 K": 0.83, "250 K": 0.936, "300 K": 1.01, "400 K": 1.1, "500 K": 1.15, "600 K": 1.19}}, "dielectric_response": {"method": "Perturbation theory in r²SCAN+rVV10 by our DFT code, on a shifted 2×2×2 mesh, with the ions' part from the harmonic modes at Γ. One soft mode can dominate that part in a cell.", "known_error": "These weren't themselves checked against measurements. In 356 oxide cells both constants were a median 2% above those of a method in VASP, whose static constant erred by about 25% against measured oxides. That one was 1.6 to 1.8 times too high for five of nine films with much La or Zr, and only 0.4 to 0.6 of the four highest measured constants, those of Nb₂O₅, SrTa₂O₆, LaLuO₃ and a bismuth borate.", "electronic_dielectric_constant": 4.78, "static_dielectric_constant": 21.9, "mean_born_charges_e": {"Hf": 5.12, "O": -2.58, "Zr": 5.18}}, "notes_on_the_results": {"remarks": ["1 of the 6 melts showed Bragg peaks at first, and ended amorphous only when cooled again, faster."]}, "run_times": ["r²SCAN+rVV10 relaxation, perturbation theory with a field and Allen–Feldman sums in our DFT code (99 atoms): 641 s on 16 vCPUs (AMD EPYC)."]}